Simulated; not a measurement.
{"formula": "NiIn2SnO6", "space_group": "R3", "property": "infrared spectrum", "method": {"name": "r²SCAN+U (U = 2.4 eV on Ni), from the harmonic vibrations at Γ and the Born charges, with those charges from Berry phases, and with the electronic permittivity in HSE06", "program": "dft", "known_error": "In our tests of r²SCAN on 200 measured infrared and Raman lines of 41 crystals, half of the frequencies were within 1.6% and nine in ten within 7%, soft ones worst, but no intensity was compared with a measurement; none of those tests was on a magnet."}, "notes": ["By symmetry, the optical modes are 9A + 9E, seen in both Raman and infrared spectra.", "Only a few kinds of bond are examined in naming a mode's motion, so it may also stretch others.", "The lines are at their harmonic, transverse frequencies. Stability away from Γ wasn't calculated. Intensities are areas, averaged over directions and for a mole of the formula as it's written. A relative one has the largest as 100. Brackets give the direction of the field that is absorbed. Only the main shares of the kinetic energy are given.", "The values leave out spin–orbit coupling.", "The remaining notes are on the crystal's structure and ground state.", "In our tests on oxides of divalent Mn or Ni, the gap in r²SCAN with a U was mostly too narrow, by up to 1.8 eV.", "r²SCAN+U can choose the wrong magnetic order, or give one to a crystal that really has none."], "caution": "Some of these results are doubtful; see the notes after them.", "values": {"infrared_active_lines": 18, "strongest_line_cm-1": 449, "its_intensity_km_per_mol": 2008, "total_intensity_km_per_mol": 6501, "highest_polar_longitudinal_frequency_cm-1": 656, "lines": [{"frequency_cm-1": 135, "symmetry": "A (∥ c)", "relative_intensity": 0, "raman_active": true, "kinetic_energy": "In 70%, Sn 21%"}, {"frequency_cm-1": 175, "symmetry": "E (⊥ c)", "relative_intensity": 0, "raman_active": true, "kinetic_energy": "In 83%"}, {"frequency_cm-1": 181, "symmetry": "A (∥ c)", "relative_intensity": 2, "raman_active": true, "kinetic_energy": "In 47%, Ni 36%"}, {"frequency_cm-1": 201, "symmetry": "E (⊥ c)", "relative_intensity": 1, "raman_active": true, "kinetic_energy": "Ni 37%, In 37%, Sn 22%"}, {"frequency_cm-1": 244, "symmetry": "E (⊥ c)", "relative_intensity": 3, "raman_active": true, "kinetic_energy": "Ni 43%, Sn 27%, In 22%"}, {"frequency_cm-1": 254, "symmetry": "A (∥ c)", "relative_intensity": 18, "raman_active": true, "kinetic_energy": "Ni 44%, In 26%, O 18%"}, {"frequency_cm-1": 280, "symmetry": "E (⊥ c)", "relative_intensity": 4, "raman_active": true, "kinetic_energy": "O 97%"}, {"frequency_cm-1": 300, "symmetry": "A (∥ c)", "relative_intensity": 43, "raman_active": true, "kinetic_energy": "O 64%, Sn 28%"}, {"frequency_cm-1": 320, "symmetry": "E (⊥ c)", "relative_intensity": 47, "raman_active": true, "kinetic_energy": "O 89%"}, {"frequency_cm-1": 394, "symmetry": "A (∥ c)", "relative_intensity": 0, "raman_active": true, "kinetic_energy": "O 99%"}, {"frequency_cm-1": 406, "symmetry": "E (⊥ c)", "relative_intensity": 40, "raman_active": true, "kinetic_energy": "O 94%"}, {"frequency_cm-1": 449, "symmetry": "E (⊥ c)", "relative_intensity": 100, "raman_active": true, "kinetic_energy": "O 91%", "motion": "stretches Sn–O and Ni–O"}, {"frequency_cm-1": 476, "symmetry": "A (∥ c)", "relative_intensity": 28, "raman_active": true, "kinetic_energy": "O 97%"}, {"frequency_cm-1": 509, "symmetry": "E (⊥ c)", "relative_intensity": 16, "raman_active": true, "kinetic_energy": "O 97%"}, {"frequency_cm-1": 512, "symmetry": "A (∥ c)", "relative_intensity": 11, "raman_active": true, "kinetic_energy": "O 96%", "motion": "stretches Sn–O and Ni–O"}, {"frequency_cm-1": 579, "symmetry": "A (∥ c)", "relative_intensity": 0, "raman_active": true, "kinetic_energy": "O 100%"}, {"frequency_cm-1": 605, "symmetry": "E (⊥ c)", "relative_intensity": 7, "raman_active": true, "kinetic_energy": "O 97%", "motion": "stretches Sn–O"}, {"frequency_cm-1": 634, "symmetry": "A (∥ c)", "relative_intensity": 2, "raman_active": true, "kinetic_energy": "O 100%", "motion": "stretches Sn–O"}]}, "structure": {"cell": {"a": 5.378, "c": 14.243}, "sites": [["Ni", "3a", 0, 0, 0], ["In", "3a", 0, 0, 0.2129], ["In", "3a", 0, 0, 0.7122], ["Sn", "3a", 0, 0, 0.5009], ["O", "9b", 0.0183, 0.7137, 0.5996], ["O", "9b", 0.0218, 0.3111, 0.1007]], "relaxed_in": "r²SCAN+U (U = 2.4 eV on Ni)", "starting_structure": "a calculated one from the Alexandria database"}, "ground_state": {"method": "r²SCAN+U", "program": "dft", "energy_above_hull_meV_per_atom": 39, "magnetic_order": "antiferromagnetic"}, "notes_on_the_results": {"notes": ["Those differ slightly, which adds to the error of any difference between the runs, and can by itself fail a check.", "The field's k-mesh was a little too coarse. So HSE06's response is corrected by half of the change that PBEsol+U shows from that mesh to a converged one, since HSE06's electronic permittivity changed by about that share in our tests. Uncorrected, the mean electronic permittivity is 4.16. In our tests HSE06's electronic permittivity was 5% below the measured one in MnO, and 7 to 25% below PBEsol+U's in four oxides.", "The Born charges, as means over directions and each element's atoms, are 2.18 for Ni, 3.36 for In, 4.03 for Sn and −2.16 for O. A line's dipole needn't follow from the mean Born charges, since their principal values run from −2.69 to −1.61 for O."]}, "run_times": {"this_property": ["r²SCAN+U finite-difference Γ-point phonons with their ground state (20 atoms, 64 k-points, spin-polarised): 7.1 min on 16 vCPUs (Intel Xeon).", "r²SCAN+U single point with Berry-phase polarisation, 21 runs (20 atoms, 6×6×6 k-mesh, spin-polarised): 22 s to 2.1 min each on 16 vCPUs, summing to 29 min.", "HSE06 single point (20 atoms, 25 k-points, spin-polarised): 42 s on 16 vCPUs (Intel Xeon).", "HSE06 DFPT permittivity and Born charges with their ground state (20 atoms, 25 k-points, spin-polarised): 28 min on 32 vCPUs (Intel Xeon).", "PBEsol+U single point (20 atoms, 49 k-points, spin-polarised): 14 s on 4 vCPUs (AMD EPYC).", "PBEsol+U single point (20 atoms, 196 k-points, spin-polarised): 16 s on 16 vCPUs (Intel Xeon).", "PBEsol+U single point with band energies, 3 runs (20 atoms, 196 k-points, spin-polarised): from 30 s (bands at 7 k-points) to 46 s (bands at 46 k-points) on 16 vCPUs (Intel Xeon), summing to 1.8 min.", "PBEsol+U DFPT permittivity and Born charges with their ground state (20 atoms, 25 k-points, spin-polarised): 2.5 min on 16 vCPUs (Intel Xeon).", "PBEsol+U DFPT permittivity and Born charges with their ground state (20 atoms, 108 k-points, further k-points of its own for the field's response, spin-polarised): 2.3 min on 16 vCPUs (Intel Xeon).", "Together these used 27 vCPU-hours."]}}